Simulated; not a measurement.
{"formula": "ScZr2Co3", "space_group": "P4/mmm", "property": "orbital make-up of the electronic states", "method": {"name": "r²SCAN, with Löwdin's projections of the states", "program": "our DFT code", "known_error": "In our tests on 61 crystals, our DFT code and VASP agreed within 0.05 eV on a centre and 1 point on a share nine times in ten, but another choice of orbitals often changes a share by 10 to 60% of itself, and typically moves a centre by 0.1 eV, or by 0.3 for an early metal's d and 0.7 for a metal's p."}, "notes": ["Our DFT code projects the states on free atoms' orbitals, made orthogonal by Löwdin's method, and our own script averages over energy, so counts and shares are approximate.", "A shell's centre is the mean energy of the middle 80% of its filled states, over all its element's atoms, and its marks are the means around their 10% and 90% points. Its count includes its share of the bonds, so a formally empty shell has one too.", "Energies are from the Fermi level, and states are counted down to −12 eV, or −17 for Sc 3d and Zr 4d. A shell may have gaps between its marks, so its centre is a mean and needn't be a level. Weight in a distant band can pull a mark far out, and the centre too.", "Densities of states are of both spins, and are converged to about 5%, except beside narrow peaks and in dips. Those at the Fermi level are averaged over about 0.1 eV, so beside a steep edge they take in its tail.", "The rest of the states lies in shells that aren't named, such as most elements' outer s, or in no orbital, as between the atoms. Most metals' empty p shells aren't projected on, so their neighbours' counts and shares take in part of that weight.", "The d shell of Sc is wide enough to take in part of the neighbours' states, so its weight in the filled states and at the Fermi level can be too high.", "The remaining notes are on the crystal's structure and ground state.", "r²SCAN puts the magnetic metals Cr, Fe and Co too low in energy beside many of their compounds, so one that has been made can seem unstable, most of all where that element is among its competing phases.", "r²SCAN can give a metal moments that are too large, or that the real one lacks, and can choose the wrong order."], "values": {"filled_shells": {"Sc 3d": {"electrons_per_atom": 1.9, "centre_eV": -1.85, "lower_mark_eV": -3.7, "upper_mark_eV": -0.6}, "Zr 4d": {"electrons_per_atom": 3.2, "centre_eV": -2.42, "lower_mark_eV": -4.1, "upper_mark_eV": -0.7}, "Co 3d": {"electrons_per_atom": 7.8, "centre_eV": -2.22, "lower_mark_eV": -3.5, "upper_mark_eV": -1.1}}, "states_at_the_fermi_level_per_eV_per_atom": 0.43, "mean_states_per_eV_per_atom_in_ranges_from_the_fermi_level": {"−1.5 to 0 eV": 0.97, "−0.3 to 0 eV": 0.43, "0 to 0.3 eV": 0.45, "0 to 1.5 eV": 0.83}, "shares_at_the_fermi_level_percent": {"Zr 4d": 39, "Co 3d": 20, "Sc 3d": 13, "the rest": 29}, "states_at_the_fermi_level_per_eV_per_atom_of_its_element": {"Sc 3d": 0.33, "Zr 4d": 0.5, "Co 3d": 0.17}}, "structure": {"cell": {"a": 3.193, "c": 9.576}, "sites": [["Sc", "1a", 0, 0, 0], ["Zr", "2g", 0, 0, 0.3305], ["Co", "1d", 0.5, 0.5, 0.5], ["Co", "2h", 0.5, 0.5, 0.1721]], "relaxed_in": "r²SCAN", "starting_structure": "a calculated one from the Alexandria database"}, "ground_state": {"method": "r²SCAN", "program": "our DFT code", "energy_above_hull_meV_per_atom": 6, "magnetic_order": "ferromagnetic"}, "notes_on_the_results": {"notes": ["Within 1.5 eV of the Fermi level the density of states, per eV and atom and averaged over about 0.1 eV, is highest (2.13) at +1.35 eV. Within 1.5 eV of the Fermi level it is lowest (0.41) at +0.05 eV.", "The remaining notes are on the crystal's structure and ground state.", "The crystal lies 6 meV per atom above another structure of this formula, one from Alexandria in space group P-3m1."]}, "run_times": {"this_property": ["Our DFT code, r²SCAN single point with density of states (6 atoms, 484 k-points, 3,087-point k-mesh for the density of states, spin-polarised): 14 s on 16 vCPUs (AMD EPYC)."]}}